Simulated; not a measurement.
{"formula": "BiSeBr", "space_group": "P6_3mc", "property": "refractive index and optical absorption", "method": {"name": "r²SCAN+rVV10 by independent particles, moved to HSE06's gap, without excitons, local fields, phonons or spin–orbit coupling", "program": "dft", "known_error": "In our test on PbTe, whose gap spin–orbit coupling nearly closes, this method falsely made it a solar cell of 28% efficiency."}, "notes": ["Local fields would lower the index and the absorption most for light polarised perpendicular to its layers. In our tests on four layered semiconductors, that index less the one within the layers was 0.2 to 0.6 too high, so a large birefringence may be half the real one, and a small one many times too small or of the wrong sign. If p, d or f levels of Bi form a band edge, spin–orbit coupling mixes them, which can brighten a weak or forbidden transition, though not one that parity forbids, and can shrink the spread between polarisations.", "The onsets share the error of HSE06's gap. In our tests on 56 compounds of Tl, Pb or Bi, HSE06 without spin–orbit coupling missed the measured gap by 0.5 eV on average, and was usually too wide.", "The remaining notes are on the crystal's structure and ground state.", "Without spin–orbit coupling, the gap in r²SCAN+rVV10 of a compound of Pb, Bi or Po can be far wider than the real one, as it is in PbTe and Bi₂Te₃.", "With spin–orbit coupling a gap in r²SCAN+rVV10 is usually too narrow, so it needn't be nearer the real one than the gap without."], "caution": "Some of these results are doubtful; see the notes after them.", "structure": {"cell": {"a": 4.126, "c": 12.862}, "sites": [["Bi", "2b", "1/3", "2/3", 0], ["Se", "2b", "1/3", "2/3", 0.3801], ["Br", "2a", 0, 0, 0.1501]], "relaxed_in": "r²SCAN+rVV10", "starting_structure": "a calculated one from the Alexandria database"}, "values": {"refractive_index_at_long_wavelengths": 2.91, "electronic_permittivity": 8.47, "refractive_index_at_589_nm": 3.35, "refractive_index_at_589_nm_by_polarisation": {"across c": 3.46, "along c": 3.11}, "birefringence_at_long_wavelengths": 0.213, "birefringence_at_589_nm": 0.352, "abbe_number": null, "onset_of_direct_absorption_at_1_per_μm_eV": 1.95, "onset_above_band_gap_eV": 0.1, "onset_of_direct_absorption_at_10_per_μm_eV": 2.73, "direct_absorption_at_589_nm_per_μm": 1.8, "efficiency_of_an_ideal_solar_cell_0.5_μm_thick_by_direct_absorption_percent": 21.6}, "ground_state": {"method": "r²SCAN+rVV10", "program": "dft", "energy_above_hull_meV_per_atom": 7, "magnetic_order": "none"}, "notes_on_the_results": {"notes": ["Spin–orbit coupling takes much of HSE06's gap, so this spectrum, which lacks it, may be far from the real one.", "Every transition is moved up by 0.28 eV, which makes the least direct gap 1.88 eV, as in HSE06. The band gap in HSE06 is 1.85 eV, and without phonons nothing is absorbed between the two.", "The transition across r²SCAN+rVV10's least direct gap, at Γ, is weak: its Kane energy 2|p|²/m is 0.68 eV, as a mean over polarisations (0.00 across c and 2.0 along c). The first transition at that point whose mean Kane energy is 1 eV or more lies 1.05 eV higher.", "Some polarisation reaches 1 per μm at 1.90 eV, and at 2.01 eV all of them do, a spread of 0.11 eV. By axis, it is first reached at 2.01 eV across c and 1.90 eV along c.", "Up to 9 eV, the mean ε₂, smoothed by 0.1 eV, has peaks of 19 at 4.7 eV and 2.3 at 7.4 eV.", "Light of 589 nm lies above the direct gap, so the index there is the real part of a complex one, which we haven't tested and which can change fast with the wavelength. The mean index rises by 0.3618 from 656 to 486 nm, for an Abbe number of 6.5, which doesn't count, since the crystal absorbs at or near those wavelengths.", "Sunlight (AM1.5G) offers 18.2 mA/cm² above the band gap of 1.85 eV, of which a film 500 nm thick on a mirror, with no reflection at its front, absorbs 15.1. With only the radiative loss of a perfect absorber with that gap, a film's efficiency would be 21.6%.", "Spin–orbit coupling, which is left out, narrows the least direct gap by 0.90 eV, and may move the onsets by as much. The absorption at 589 nm could then be much stronger. A solar cell's efficiency could be far from this one.", "The remaining notes are on the crystal's structure and ground state.", "The crystal lies 7 meV per atom above another structure of this formula, one from the Materials Project in space group Pnma."]}, "run_times": {"this_property": ["HSE06 single point with band energies (6 atoms, 72 k-points, bands at 1 k-point): 17 s on 16 vCPUs (Intel Xeon).", "r²SCAN+rVV10 single point with independent-particle optics (6 atoms, 147 k-points, 72 bands, k·p interpolation between the k-points): 52 s on 4 vCPUs (Intel Xeon).", "r²SCAN+rVV10 single point with independent-particle optics (6 atoms, 147 k-points, 1 k-point for the optics, 13 empty bands): 33 s on 4 vCPUs (Intel Xeon).", "Together these used 10 vCPU-minutes."]}}